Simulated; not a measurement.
{"material": "amorphous SiO₂/largely crystalline HfO₂ with an oxide layer of 75% B and 25% Sn", "family": "dipole layers between amorphous silica and largely crystalline hafnia", "design": {"dopant": "Sn", "codopant": "B", "share": 75}, "added_cations_1e14_per_cm2": {"B": 5.44, "Sn": 1.81}, "method": "Learned potentials made this structure. NEP89 quenched the two films, and PET-MAD relaxed them, and then, with every mass set to 25 u, melted the middle of the stack at 5000 K, held it at 3200 K for 4.5 ps, cooled it to 1400 K in 9 ps and then to 100 K, and relaxed it. r²SCAN at 500 eV (PAW, Γ point, dipole correction) then relaxed it for up to 12 steps, towards 0.12 eV/Å. Atoms tagged 0 stayed where the potentials put them, and those tagged 2 moved as one body. The undoped stacks' and crystalline oxides' values were calculated beforehand in the DFT code, with the same PAW files. A threshold shift is the vacuum step of a blank, which is the same stack with a layer of HfO₂, less this stack's.", "check_against_measurements": "This method missed its check: for six elements, differences between mean shifts were 0.32 V off, where 0.25 was allowed and predicting no change gives 0.44. That supports a large change's direction, and not its size. The other quantities are unchecked. No measured shift was compared for B. No measured shift was compared for Sn.", "limits": "There is no silicon channel, gate metal or fixed charge, and the layer was put at the interface by hand. The potentials have no explicit long-range electrostatics. PET-MAD's energies favour large dipoles more than r²SCAN's do, so it probably exaggerates differences between layers. The slab's free faces can set its gap. The melt's height is fixed by an assumed volume for each oxide, which the added thickness mostly repeats.", "note": "This is one small glass. Its step scatters from glass to glass by 0.6 to 1.2 V, depending on the layer, so only the mean of many is a prediction. A state's shares are as the DFT code divides it among the atoms, and another division would give other shares.", "zero_of_the_shifts": "The blank only adds HfO₂ to HfO₂, which should shift nothing, yet its vacuum step lies 0.26 ± 0.05 V from that of the stack with no layer, for an unknown cause. So the zero of these shifts is unsure by about that much, and those from the blank were mostly more negative than the measured ones. This layer's mean shift is negative from the blank and positive from the stack with no layer, so the calculation doesn't show which way it moves a threshold.", "threshold_shift_of_all_cells_V": {"mean": -0.013, "standard_error": 0.08, "cells": 111, "mean_from_the_stack_with_no_layer": 0.24}, "left_out_of_the_mean_because": "the gap was under 0.2 eV", "r2SCAN": {"vacuum_step_hafnia_less_silica_eV": -3.503, "slab_gap_eV": 0.031, "highest_filled_state_shares": {"Si": 0.05, "O": 0.95, "Hf": 0.0, "B": 0.0, "Sn": 0.0}, "lowest_empty_state_shares": {"Si": 0.01, "O": 0.56, "Hf": 0.08, "B": 0.04, "Sn": 0.31}, "threshold_shift_V": 1.902, "largest_force_left_eV_per_angstrom": 0.071, "dopants": {"B": {"effective_coordination_number": 2.8, "oxygen_bond_angstrom": 1.349, "share_of_its_oxygens_on_Si": 0.25, "share_of_its_oxygens_on_Hf": 0.44}, "Sn": {"effective_coordination_number": 4.84, "oxygen_bond_angstrom": 2.053, "share_of_its_oxygens_on_Si": 0.2, "share_of_its_oxygens_on_Hf": 0.4}}, "Si_O_Si_bridges": 44, "oxygens_on_one_Si": 8, "O_O_bonds": 0}, "structure_from_the_learned_potentials": {"cell_angstrom": [10.5, 10.5, 29.0], "elements": "Si Si Si Si O Si O O O O O O O O Si O Si O O O O Si Si O Si O Si Si O Si O Si O O Si O O Si Si O Si O O O Si O Si O O O O O O O O Si O O O Si O O O O O O Si O O O Si O O O O Hf Hf Hf O O Hf O Hf O Hf O O Hf O O Hf Hf O O Hf Hf O O Hf Hf O O O O Hf O O Hf O Hf O O Hf O O O O O O O Hf O O O O Hf Hf O O O O O Hf Hf O O O O O O O O Hf Hf O O O O O O B O O O O B B B Sn B O B O O Sn", "tags": "101101010100101010011001100100000010100100011100110111110010110101011110122222222111122111122121111111221112212121212212111211212211122212122222111111111111111111111", "positions_angstrom": [[9.668, 8.317, 11.742], [0.029, 0.477, 6.41], [2.722, 1.806, 10.185], [0.508, 0.272, 11.292], [0.359, 4.674, 5.77], [8.606, 2.364, 11.513], [9.82, 3.483, 7.793], [7.404, 1.266, 11.543], [0.684, 6.24, 7.98], [9.663, 6.927, 12.584], [0.181, 1.954, 5.758], [3.672, 9.9, 8.062], [9.926, 7.757, 10.192], [10.15, 7.222, 5.781], [4.551, 3.853, 9.733], [7.643, 7.976, 5.859], [10.23, 6.328, 9.343], [6.54, 6.491, 7.658], [8.519, 3.264, 5.49], [5.951, 9.72, 11.043], [0.308, 9.426, 12.218], [5.299, 6.483, 8.669], [2.772, 0.63, 7.46], [5.582, 1.707, 13.236], [7.477, 10.216, 11.065], [7.267, 3.893, 7.712], [9.726, 9.904, 8.931], [4.733, 2.244, 11.977], [4.418, 3.445, 8.161], [9.18, 8.419, 6.286], [9.658, 9.838, 5.61], [4.358, 3.107, 6.591], [4.987, 6.878, 5.579], [2.139, 1.494, 8.688], [9.807, 3.763, 14.089], [1.559, 10.446, 6.618], [6.051, 7.398, 12.341], [0.732, 6.16, 6.35], [6.57, 6.749, 6.069], [5.474, 7.772, 9.598], [3.713, 6.039, 6.242], [9.44, 8.628, 7.905], [3.912, 6.239, 7.845], [4.09, 1.2, 10.899], [5.328, 8.239, 11.107], [3.602, 3.053, 12.895], [8.556, 4.02, 8.667], [9.779, 0.637, 7.854], [6.257, 8.259, 17.881], [0.363, 4.63, 13.189], [2.232, 6.563, 5.848], [9.847, 1.349, 11.501], [5.205, 5.317, 9.778], [8.287, 9.124, 11.992], [8.502, 3.269, 10.153], [0.359, 5.883, 12.18], [7.074, 5.351, 5.419], [8.817, 5.601, 8.99], [8.756, 3.179, 12.962], [9.993, 3.36, 6.181], [0.388, 5.476, 10.61], [1.763, 1.239, 11.368], [3.708, 4.437, 5.893], [0.522, 10.07, 9.832], [3.584, 1.677, 6.502], [3.026, 3.431, 10.22], [7.146, 3.866, 6.087], [5.507, 3.227, 10.935], [3.761, 8.039, 11.612], [8.306, 10.141, 9.689], [3.231, 6.869, 12.588], [5.812, 2.971, 5.857], [0.794, 0.331, 19.977], [0.751, 6.632, 23.528], [7.754, 6.632, 23.521], [4.254, 0.013, 22.051], [6.003, 2.677, 23.151], [7.753, 0.015, 22.052], [6.003, 4.148, 21.758], [9.505, 6.676, 21.566], [9.502, 2.677, 23.158], [2.965, 4.531, 14.622], [4.054, 9.48, 18.198], [7.856, 5.472, 19.877], [0.765, 9.554, 18.357], [6.004, 6.676, 21.566], [9.504, 4.148, 21.767], [4.32, 4.234, 18.251], [2.354, 8.279, 17.893], [4.127, 5.47, 19.883], [8.03, 9.475, 18.227], [7.754, 5.263, 22.048], [7.749, 3.825, 23.578], [7.718, 2.795, 19.729], [0.754, 5.265, 22.054], [7.656, 4.222, 18.273], [0.764, 2.68, 19.099], [7.392, 10.183, 16.42], [0.727, 3.148, 16.992], [2.513, 1.705, 19.453], [9.286, 3.078, 17.698], [3.792, 5.356, 12.474], [2.5, 1.428, 21.569], [2.502, 9.401, 21.767], [9.488, 1.746, 19.459], [9.099, 4.851, 15.185], [3.139, 5.842, 17.48], [0.751, 0.015, 22.054], [6.005, 1.425, 21.568], [6.076, 6.915, 19.498], [2.499, 6.679, 21.57], [4.234, 2.807, 19.714], [4.253, 5.264, 22.05], [9.634, 8.289, 17.903], [4.255, 6.63, 23.524], [9.006, 5.726, 17.458], [9.502, 9.399, 21.762], [4.254, 3.822, 23.577], [4.287, 0.249, 19.9], [6.004, 9.397, 21.762], [5.955, 1.638, 19.457], [7.65, 0.26, 19.804], [0.779, 5.595, 19.783], [0.753, 1.382, 23.529], [0.111, 2.763, 15.095], [9.606, 6.843, 19.419], [2.503, 2.677, 23.154], [9.6, 0.337, 18.07], [7.752, 9.074, 23.579], [0.75, 9.075, 23.579], [0.755, 8.094, 19.805], [2.699, 3.101, 17.583], [2.433, 6.843, 19.421], [2.502, 7.927, 23.155], [4.254, 9.072, 23.578], [0.753, 3.825, 23.581], [0.756, 9.795, 16.11], [7.753, 1.382, 23.528], [4.282, 7.995, 19.554], [4.252, 1.38, 23.523], [2.503, 4.15, 21.765], [9.502, 1.428, 21.572], [6.004, 7.926, 23.151], [9.502, 7.926, 23.152], [6.463, 7.327, 15.664], [1.044, 7.461, 15.214], [2.492, 0.309, 18.01], [0.609, 5.118, 16.506], [5.677, 1.094, 15.496], [6.0, 5.536, 18.031], [9.682, 5.309, 16.341], [1.652, 6.796, 12.509], [5.633, 0.415, 17.777], [4.641, 8.716, 16.293], [7.835, 7.986, 19.708], [3.446, 4.313, 13.322], [0.913, 8.661, 15.636], [5.643, 0.738, 14.168], [2.456, 6.113, 15.666], [5.802, 8.066, 16.598], [5.663, 9.947, 13.754], [6.265, 0.406, 16.504], [3.628, 7.296, 14.178], [5.996, 3.057, 17.882], [5.546, 8.076, 14.107]]}, "structure_after_r2SCAN": {"cell_angstrom": [10.5, 10.5, 29.0], "elements": "Si Si Si Si O Si O O O O O O O O Si O Si O O O O Si Si O Si O Si Si O Si O Si O O Si O O Si Si O Si O O O Si O Si O O O O O O O O Si O O O Si O O O O O O Si O O O Si O O O O Hf Hf Hf O O Hf O Hf O Hf O O Hf O O Hf Hf O O Hf Hf O O Hf Hf O O O O Hf O O Hf O Hf O O Hf O O O O O O O Hf O O O O Hf Hf O O O O O Hf Hf O O O O O O O O Hf Hf O O O O O O B O O O O B B B Sn B O B O O Sn", "tags": "101101010100101010011001100100000010100100011100110111110010110101011110122222222111122111122121111111221112212121212212111211212211122212122222111111111111111111111", "positions_angstrom": [[9.655, 8.271, 11.732], [0.029, 0.477, 6.41], [2.753, 1.775, 10.169], [0.569, 0.2, 11.224], [0.359, 4.674, 5.77], [8.688, 2.309, 11.428], [9.82, 3.483, 7.793], [7.495, 1.22, 11.591], [0.684, 6.24, 7.98], [9.707, 6.876, 12.569], [0.181, 1.954, 5.758], [3.672, 9.9, 8.062], [9.898, 7.727, 10.191], [10.15, 7.222, 5.781], [4.548, 3.867, 9.72], [7.643, 7.976, 5.859], [10.227, 6.325, 9.317], [6.54, 6.491, 7.658], [8.519, 3.264, 5.49], [5.968, 9.768, 10.96], [0.278, 9.406, 12.199], [5.299, 6.483, 8.669], [2.772, 0.63, 7.46], [5.628, 1.708, 13.177], [7.504, 10.188, 11.068], [7.267, 3.893, 7.712], [9.726, 9.904, 8.931], [4.766, 2.251, 11.924], [4.418, 3.445, 8.161], [9.18, 8.419, 6.286], [9.658, 9.838, 5.61], [4.358, 3.107, 6.591], [4.987, 6.878, 5.579], [2.139, 1.494, 8.688], [10.064, 3.635, 13.906], [1.559, 10.446, 6.618], [6.079, 7.367, 12.056], [0.732, 6.16, 6.35], [6.57, 6.749, 6.069], [5.465, 7.866, 9.43], [3.713, 6.039, 6.242], [9.44, 8.628, 7.905], [3.912, 6.239, 7.845], [4.142, 1.195, 10.854], [5.312, 8.305, 10.929], [3.659, 3.065, 12.85], [8.556, 4.02, 8.667], [9.779, 0.637, 7.854], [6.779, 7.756, 17.464], [0.55, 4.598, 13.052], [2.232, 6.563, 5.848], [9.935, 1.324, 11.287], [5.175, 5.352, 9.804], [8.264, 9.069, 12.016], [8.485, 3.248, 10.124], [0.424, 5.88, 12.089], [7.074, 5.351, 5.419], [8.817, 5.601, 8.99], [8.937, 3.089, 12.87], [9.993, 3.36, 6.181], [0.394, 5.438, 10.539], [1.84, 1.135, 11.366], [3.708, 4.437, 5.893], [0.57, 9.978, 9.781], [3.584, 1.677, 6.502], [3.039, 3.408, 10.229], [7.146, 3.866, 6.087], [5.543, 3.229, 10.886], [3.764, 8.075, 11.431], [8.334, 10.119, 9.708], [3.261, 6.896, 12.41], [5.812, 2.971, 5.857], [1.187, -0.043, 19.575], [1.139, 6.252, 23.149], [8.143, 6.252, 23.142], [4.642, -0.367, 21.672], [6.392, 2.298, 22.772], [8.142, -0.365, 21.673], [6.392, 3.768, 21.38], [9.894, 6.297, 21.187], [9.891, 2.297, 22.779], [3.144, 4.584, 14.568], [4.44, 9.114, 17.811], [8.169, 5.089, 19.53], [1.125, 9.207, 17.905], [6.393, 6.296, 21.186], [9.892, 3.768, 21.388], [4.687, 3.834, 17.896], [2.704, 7.808, 17.296], [4.581, 5.088, 19.551], [8.392, 9.112, 17.885], [8.142, 4.883, 21.669], [8.138, 3.445, 23.2], [8.105, 2.418, 19.372], [1.142, 4.885, 21.675], [8.017, 3.832, 17.912], [1.175, 2.356, 18.776], [7.802, 9.773, 16.023], [1.155, 2.981, 16.662], [2.895, 1.319, 19.051], [9.71, 2.781, 17.39], [3.791, 5.367, 12.351], [2.888, 1.049, 21.19], [2.891, 9.021, 21.388], [9.9, 1.409, 19.082], [9.333, 4.618, 15.061], [3.388, 5.363, 17.318], [1.14, -0.365, 21.675], [6.394, 1.045, 21.189], [6.467, 6.497, 19.106], [2.888, 6.299, 21.191], [4.614, 2.42, 19.368], [4.642, 4.884, 21.671], [9.997, 7.952, 17.539], [4.644, 6.25, 23.145], [9.282, 5.474, 17.277], [9.891, 9.02, 21.383], [4.643, 3.443, 23.198], [4.668, -0.139, 19.517], [6.393, 9.017, 21.382], [6.348, 1.262, 19.099], [8.036, -0.111, 19.466], [1.139, 5.225, 19.465], [1.141, 1.003, 23.15], [0.461, 2.622, 14.824], [9.977, 6.505, 19.061], [2.892, 2.297, 22.775], [9.958, -0.01, 17.714], [8.14, 8.694, 23.2], [1.139, 8.695, 23.2], [1.2, 7.736, 19.34], [3.105, 2.624, 17.242], [2.818, 6.423, 19.042], [2.89, 7.548, 22.776], [4.642, 8.692, 23.199], [1.142, 3.445, 23.202], [0.998, 9.565, 15.716], [8.142, 1.002, 23.149], [4.65, 7.605, 19.095], [4.641, 1.001, 23.144], [2.892, 3.77, 21.386], [9.891, 1.048, 21.193], [6.392, 7.546, 22.772], [9.891, 7.546, 22.773], [6.84, 7.066, 15.129], [0.987, 7.206, 14.887], [2.883, -0.124, 17.621], [0.875, 4.949, 16.34], [6.18, 0.905, 15.286], [6.347, 5.131, 17.629], [9.977, 5.098, 16.157], [1.688, 6.854, 12.301], [6.11, -0.042, 17.465], [5.112, 8.381, 15.989], [8.223, 7.624, 19.383], [3.517, 4.342, 13.248], [0.929, 8.442, 15.177], [5.778, 0.656, 13.99], [2.704, 6.239, 15.595], [6.292, 7.681, 16.194], [5.485, 9.904, 13.573], [6.729, 0.055, 16.171], [3.716, 7.371, 13.964], [6.377, 2.644, 17.538], [5.674, 8.011, 13.836]]}, "run_times": ["melt and quench of 2 cells with the learned potential PET-MAD, 64 runs (165 atoms): 3,891 to 7,274 s each on 4 vCPUs (AMD EPYC).", "r²SCAN relaxation, 127 runs (165 atoms): 132 to 909 s each on 16 vCPUs (AMD EPYC, Intel Xeon).", "HSE06 single point, 4 runs (165 atoms): 714 to 772 s each on 16 vCPUs (Intel Xeon)."]}